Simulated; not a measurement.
{"formula": "SrEu2NpO6", "space_group": "C2/m", "property": "relaxed structure and formation energy", "method": {"name": "r²SCAN+U (U = 1 eV on Np)", "program": "dft", "known_error": "On 18 oxides and halides of Np and Pu in our tests, each left out of the fit of its elements' energies, it missed measured formation enthalpies by 0.04 eV per atom on average, but, partly against estimated enthalpies, it put some halides 0.05 to 0.27 too low. Its competing phases and elements may have used any of our builds. Put on one zero, their energies agreed within 0.13 meV per atom in nine of ten, but about one magnetic run in fifty ended in another state."}, "notes": ["One compound that might be among its lowest competing phases, Eu₄Np₃O₁₂ (structure by analogy, space group P1, with 19 atoms in its primitive cell), went uncalculated, so the energy above the hull may be too low.", "A learned potential took the relaxation's first steps, and DFT finished it. No distortion of lower symmetry was looked for, except any that an order of spins or orbitals brings, so the crystal may be unstable against one.", "The values with spin–orbit coupling rest on a further run, with no atom moved and the spins started along c. All the others leave it out.", "The hull is built from a list of measured and predicted phases of these elements, in the same method. Most of those were relaxed by a learned potential and then loosely by DFT, which in a few left the potential's cell as it was.", "The energies of the metals with a U, and of O₂, F₂ and Cl₂, each have a shift that is fitted to measured formation enthalpies.", "A label such as O1 counts that element's sites, in the structure's order.", "Our list of phases has no other structure of this formula, so none was compared.", "r²SCAN can make the volume of a compound of divalent Eu 5% too small. It also binds trivalent Eu too weakly, by about 0.6 eV for each Eu atom beyond its usual error, in our test against measurement.", "The moments on neptunium are the spins alone, without the orbital moment, which opposes the spin and is usually as large or larger. The real moments on neptunium, and their order, may be quite different, or they may vanish.", "Neptunium has no stable isotope, so this crystal is radioactive.", "The formation energy isn't corrected for spin–orbit coupling.", "r²SCAN+U can choose the wrong magnetic order, or give one to a crystal that really has none."], "caution": "Some of these results are doubtful; see the notes after them.", "values": {"formation_energy_eV_per_atom": -3.262, "energy_above_hull_meV_per_atom": 96, "band_gap_eV": 0.0, "states_at_fermi_level_per_eV_per_atom": 1.03, "unenhanced_sommerfeld_coefficient_mJ_per_K2_per_mol_of_atoms": 2.42, "density_g_per_cm3": 7.44, "volume_Å3_per_atom": 16.17, "magnetic_order": "antiferromagnetic", "kind_of_order_is_decided_in_this_method": true, "net_moment_μB_per_formula_unit": 0.0, "band_gap_with_spin_orbit_eV": 0.0, "states_at_fermi_level_with_spin_orbit_per_eV_per_atom": 1.17, "dimensions_of_bonding": 3, "is_polar": false, "nearest_neighbours_Å": {"Np–O": 2.14, "Eu–O": 2.37, "Sr–O": 2.4}, "neighbours": {"Sr": "6 O (4 at 2.40 and 2 at 2.69 Å) [SrO₆ octahedron, uneven bonds, angles 82 to 98°]", "Eu": "5 O (1 at 2.37, 2 at 2.42 and 2 at 2.43 Å) [distorted EuO₅ square pyramid; 2 more O at 3.25 Å]", "Np": "6 O (2 at 2.14 and 4 at 2.15 Å) [NpO₆ octahedron, angles 84 to 96°]", "O1": "1 Np at 2.14 Å, 1 Eu at 2.37 Å and 1 Sr at 2.69 Å", "O2": "1 Np at 2.15 Å, 1 Sr at 2.40 Å and 2 Eu at 2.42 and 2.43 Å"}, "shortest_distances_of_other_pairs_Å": {"Eu–Np": 3.5, "Sr–Eu": 3.56, "Eu–Eu": 3.91}, "lowest_mixture_of_other_formulas": [{"formula": "Eu3NpO6", "space_group": "R-3", "share_of_atoms": 0.667, "formation_energy_eV_per_atom": -3.412, "structure_is_by_analogy": true}, {"formula": "Sr3NpO6", "space_group": "R-3", "share_of_atoms": 0.333, "formation_energy_eV_per_atom": -3.249, "structure_is_from": "Alexandria"}], "energy_above_that_mixture_meV_per_atom": 96}, "structure": {"cell": {"a": 10.676, "b": 6.049, "c": 5.984, "beta": 123.19}, "sites": [["Sr", "2a", 0, 0, 0], ["Eu", "4i", 0.2499, 0, 0.7067], ["Np", "2d", 0, 0.5, 0.5], ["O", "4i", 0.2849, 0, 0.1336], ["O", "8j", 0.0905, 0.2607, 0.3589]], "relaxed_in": "r²SCAN+U (U = 1 eV on Np)", "before_relaxation": {"source": "a calculated one from the Open Quantum Materials Database", "left_out_as_compressed": true, "compared_with": "the relaxed cell, which is over 3% larger"}}, "notes_on_the_results": {"notes": ["The states at the Fermi level are averaged over about 0.1 eV. Its bands overlap so little that this average may be what gives it most of them, so they and the Sommerfeld coefficient are only rough.", "Through its 6 O, Sr shares edges with 2 Eu, and corners with 6 Eu and 6 Np. Through its 5 O, Eu shares edges with 1 Sr, 2 Eu and 1 Np, and corners with 3 Sr and 3 Np. Through its 6 O, Np shares edges with 2 Eu, and corners with 6 Sr and 6 Eu.", "The formation energy is relative to fcc Sr (ferromagnetic in r²SCAN, unlike the real metal; the moments lower that metal by about 8 meV per Sr atom), distorted bcc Eu (antiferromagnetic in r²SCAN), Np's fitted energy and O₂'s fitted energy.", "Its Eu has a moment of about 6 μB, which marks it as trivalent, or nearly so. The real trivalent ion has no moment in its ground state, since its orbital moment, which is left out here, cancels its spin. r²SCAN+U also puts its one empty majority-spin 4f level at or just above the Fermi level, which closes any real gap or makes it far too narrow.", "In its magnetic order, a distortion shifts atoms by up to 0.02 Å, which is averaged out in the structure that is given. Before that averaging, Eu has 5 O at 2.37 to 2.44 Å.", "Occupations of the f shells' natural orbitals, out of 1 for each spin, with U = 1 eV on Np: Np, majority 0.99, 0.97, 0.32, 0.28, 0.19, 0.10 × 2 and minority 0.19, 0.18, 0.16, 0.08 × 2, 0.05, 0.00. These 5f orbitals are found without spin–orbit coupling, which would mix them, so the real states are combinations of them.", "The electrons with a U may settle in several states, and this is the lowest that a search found in this cell.", "It has no gap, as the valence and conduction bands overlap, by at least 0.03 eV. r²SCAN puts europium's filled 4f states too high, which often closes a gap. In that functional the crystal's electrons nearly fill whole bands, so the real one may well be a semiconductor."]}, "run_times": {"relaxation_and_ground_state": ["The learned potential PET-OMat, first guess at the structure, which DFT may not use (10 atoms): 11 s on 4 vCPUs (AMD EPYC).", "r²SCAN+U single point, 8 runs (spin-polarised): from 81 s (10 atoms, 128 k-points, light settings) to 3.1 min (20 atoms, 18 k-points, light settings) on 4 vCPUs (Intel Xeon), summing to 16 min.", "r²SCAN+U single point, 16 runs (spin-polarised): from 24 s (20 atoms, 60 k-points, light settings) to 9.2 min (20 atoms, 64 k-points, light settings) on 16 vCPUs, summing to 36 min.", "r²SCAN+U single point, 2 runs (20 atoms, 288 k-points, spin-polarised): 15 to 46 min each on 32 vCPUs.", "r²SCAN+U search for the lowest filling of the orbitals, 2 runs (spin-polarised, light settings): 83 s (10 atoms, 16 k-points) and 8.7 min (20 atoms, 12 k-points) on 4 vCPUs (Intel Xeon).", "r²SCAN+U relaxation (10 atoms, 252 k-points, spin-polarised, 9 steps): 2.5 min on 16 vCPUs (AMD EPYC).", "r²SCAN+U relaxation, 2 runs (20 atoms, spin-polarised, 10 steps): 59 min (120 k-points) and 2.3 h (288 k-points) on 32 vCPUs (Intel Xeon).", "r²SCAN+U relaxation, with its SCF unconverged, 3 runs (20 atoms, spin-polarised): from 5.8 min to 19 min (both of those: 288 k-points) on 16 vCPUs, summing to 32 min.", "r²SCAN+U single point, with its SCF unconverged, 2 runs (20 atoms, 288 k-points, spin-polarised): 4.8 to 7.9 min each on 16 vCPUs (AMD EPYC).", "r²SCAN+U single point, with its SCF unconverged (20 atoms, 18 k-points, spin-polarised, light settings): 4.0 min on 4 vCPUs (Intel Xeon).", "r²SCAN+U relaxation, unfinished (20 atoms, 288 k-points, spin-polarised): 5.0 h on 32 vCPUs (Intel Xeon).", "r²SCAN+U single point with band energies, with its SCF unconverged (20 atoms, 288 k-points, bands at 414 k-points, spin-polarised): 14 min on 16 vCPUs (Intel Xeon).", "r²SCAN+U single point with band energies (20 atoms, 288 k-points, bands at 414 k-points, spin-polarised): 41 min on 16 vCPUs (Intel Xeon).", "r²SCAN+U single point with density of states (20 atoms, 75 k-points, 600-point k-mesh for the density of states, spin-polarised): 14 min on 16 vCPUs (Intel Xeon).", "r²SCAN+U+SOC single point with density of states, with its SCF unconverged (20 atoms, 75 k-points, 600-point k-mesh for the density of states): 42 min on 16 vCPUs (Intel Xeon).", "r²SCAN+U+SOC single point with density of states (20 atoms, 75 k-points, 600-point k-mesh for the density of states): 1.8 h on 32 vCPUs (Intel Xeon).", "Together these used 408 vCPU-hours."]}}